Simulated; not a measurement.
{"series": "X–H + H′₂ → X–H′ + HH′ (X is the site's own atom), at the dangling bond that H156 leaves in a stack of Si₃N₄ on the polar faces of Al₀.₂₅Ga₀.₇₅N, and in stacks of the same bonding, by the channel's share of Al", "what_changes": "the channel's share of Al", "about": "These values are gathered from the members' own records, and the series may have further members that aren't given here. A pair of members is compared in the methods that have both. The methods disagree on it if two put it in opposite orders, each by more than any stated margin, and it's otherwise too close to tell if one is within that margin. Signs are counted likewise. A percentage is null where the mean size is within the margin. Agreement between methods doesn't show that they're right.", "quantities": [{"quantity": "the barrier from the start, in eV", "methods_and_checks": ["Plane-wave PAW DFT, with waves that fade out about a cutoff of 510 eV and end at 561, the one k-point (¼, ¼, ¼) and 0.01 eV of Gaussian smearing. A learned potential proposed each route, and r²SCAN and HSE06 each relaxed its ends and its elastic band, unless a member's note says otherwise. The other hybrids are single points on HSE06's path, and the other functionals on r²SCAN's. Each member has its own lowest route, so the partner atoms can differ, as well as what the series changes. A route has a start and an end. Each is this route's own local minimum, with the reactants or the products side by side, and their lowest form can lie well under it. Against 10 measured activation energies of H₂'s reaction with dangling bonds and of the H's loss, with zero-point terms, HSE06 was 0.35 eV off on average (16% of their size). That missed our marks, but beat predicting no change between like cases. The others' mean misses were: HISS 0.36 eV (17%), r²SCAN 0.39 eV (18%). At the Si and Ge of a channel, its barriers counted from H₂ in the gas were on average 0.33 eV too low (21%), and its energies to free an H atom 0.48 eV too high (18%). Some of the measured barriers count from H₂ dissolved in the oxide, which could move that first error by 0.1 eV (6%) either way. Those are all in Si, SiGe, SiC or SiO₂, and no other material's, passivant's or step's energy was checked."], "members": [{"member": "0%: a dangling bond on N, backed by two Si and one Ga, with GaN", "HSE06": 1.47, "HISS": 1.59, "r²SCAN": 1.45, "r²SCAN+rVV10": 1.45, "RPBE": 1.41}, {"member": "25%: a dangling bond on N, backed by two Si and one Ga, with Al₀.₂₅Ga₀.₇₅N", "HSE06": 1.5, "HISS": 1.61, "r²SCAN": 1.48, "r²SCAN+rVV10": 1.48, "RPBE": 1.45}], "agreement": {"margin": 0.05, "all methods": {"on_each_member's_sign": {"agree": 2, "disagree": 0}, "on_each_pair's_order": {"agree": 0, "disagree": 0, "too_close_to_tell": 1}}, "HISS against HSE06": {"on_each_member's_sign": {"agree": 2, "disagree": 0}, "on_each_pair's_order": {"agree": 0, "disagree": 0, "too_close_to_tell": 1}, "mean_difference": 0.115, "mean_absolute_difference_as_percent_of_the_mean_size": 7.7, "mean_absolute_difference_in_changes_between_members_as_percent_of_their_mean_size": null}, "r²SCAN against HSE06": {"on_each_member's_sign": {"agree": 2, "disagree": 0}, "on_each_pair's_order": {"agree": 0, "disagree": 0, "too_close_to_tell": 1}, "mean_difference": -0.02, "mean_absolute_difference_as_percent_of_the_mean_size": 1.3, "mean_absolute_difference_in_changes_between_members_as_percent_of_their_mean_size": null}, "r²SCAN+rVV10 against HSE06": {"on_each_member's_sign": {"agree": 2, "disagree": 0}, "on_each_pair's_order": {"agree": 0, "disagree": 0, "too_close_to_tell": 1}, "mean_difference": -0.02, "mean_absolute_difference_as_percent_of_the_mean_size": 1.3, "mean_absolute_difference_in_changes_between_members_as_percent_of_their_mean_size": null}, "RPBE against HSE06": {"on_each_member's_sign": {"agree": 2, "disagree": 0}, "on_each_pair's_order": {"agree": 0, "disagree": 0, "too_close_to_tell": 1}, "mean_difference": -0.055, "mean_absolute_difference_as_percent_of_the_mean_size": 3.7, "mean_absolute_difference_in_changes_between_members_as_percent_of_their_mean_size": null}}}, {"quantity": "the reverse barrier, in eV", "methods_and_checks": ["Plane-wave PAW DFT, with waves that fade out about a cutoff of 510 eV and end at 561, the one k-point (¼, ¼, ¼) and 0.01 eV of Gaussian smearing. A learned potential proposed each route, and r²SCAN and HSE06 each relaxed its ends and its elastic band, unless a member's note says otherwise. The other hybrids are single points on HSE06's path, and the other functionals on r²SCAN's. Each member has its own lowest route, so the partner atoms can differ, as well as what the series changes. A route has a start and an end. Each is this route's own local minimum, with the reactants or the products side by side, and their lowest form can lie well under it. Against 10 measured activation energies of H₂'s reaction with dangling bonds and of the H's loss, with zero-point terms, HSE06 was 0.35 eV off on average (16% of their size). That missed our marks, but beat predicting no change between like cases. The others' mean misses were: HISS 0.36 eV (17%), r²SCAN 0.39 eV (18%). At the Si and Ge of a channel, its barriers counted from H₂ in the gas were on average 0.33 eV too low (21%), and its energies to free an H atom 0.48 eV too high (18%). Some of the measured barriers count from H₂ dissolved in the oxide, which could move that first error by 0.1 eV (6%) either way. Those are all in Si, SiGe, SiC or SiO₂, and no other material's, passivant's or step's energy was checked."], "members": [{"member": "0%: a dangling bond on N, backed by two Si and one Ga, with GaN", "HSE06": 1.47, "HISS": 1.59, "r²SCAN": 1.45, "r²SCAN+rVV10": 1.45, "RPBE": 1.41}, {"member": "25%: a dangling bond on N, backed by two Si and one Ga, with Al₀.₂₅Ga₀.₇₅N", "HSE06": 1.5, "HISS": 1.61, "r²SCAN": 1.48, "r²SCAN+rVV10": 1.48, "RPBE": 1.45}], "agreement": {"margin": 0.05, "all methods": {"on_each_member's_sign": {"agree": 2, "disagree": 0}, "on_each_pair's_order": {"agree": 0, "disagree": 0, "too_close_to_tell": 1}}, "HISS against HSE06": {"on_each_member's_sign": {"agree": 2, "disagree": 0}, "on_each_pair's_order": {"agree": 0, "disagree": 0, "too_close_to_tell": 1}, "mean_difference": 0.115, "mean_absolute_difference_as_percent_of_the_mean_size": 7.7, "mean_absolute_difference_in_changes_between_members_as_percent_of_their_mean_size": null}, "r²SCAN against HSE06": {"on_each_member's_sign": {"agree": 2, "disagree": 0}, "on_each_pair's_order": {"agree": 0, "disagree": 0, "too_close_to_tell": 1}, "mean_difference": -0.02, "mean_absolute_difference_as_percent_of_the_mean_size": 1.3, "mean_absolute_difference_in_changes_between_members_as_percent_of_their_mean_size": null}, "r²SCAN+rVV10 against HSE06": {"on_each_member's_sign": {"agree": 2, "disagree": 0}, "on_each_pair's_order": {"agree": 0, "disagree": 0, "too_close_to_tell": 1}, "mean_difference": -0.02, "mean_absolute_difference_as_percent_of_the_mean_size": 1.3, "mean_absolute_difference_in_changes_between_members_as_percent_of_their_mean_size": null}, "RPBE against HSE06": {"on_each_member's_sign": {"agree": 2, "disagree": 0}, "on_each_pair's_order": {"agree": 0, "disagree": 0, "too_close_to_tell": 1}, "mean_difference": -0.055, "mean_absolute_difference_as_percent_of_the_mean_size": 3.7, "mean_absolute_difference_in_changes_between_members_as_percent_of_their_mean_size": null}}}, {"quantity": "the reaction energy, in eV", "methods_and_checks": ["Plane-wave PAW DFT, with waves that fade out about a cutoff of 510 eV and end at 561, the one k-point (¼, ¼, ¼) and 0.01 eV of Gaussian smearing. A learned potential proposed each route, and r²SCAN and HSE06 each relaxed its ends and its elastic band, unless a member's note says otherwise. The other hybrids are single points on HSE06's path, and the other functionals on r²SCAN's. Each member has its own lowest route, so the partner atoms can differ, as well as what the series changes. A route has a start and an end. Each is this route's own local minimum, with the reactants or the products side by side, and their lowest form can lie well under it. Against 10 measured activation energies of H₂'s reaction with dangling bonds and of the H's loss, with zero-point terms, HSE06 was 0.35 eV off on average (16% of their size). That missed our marks, but beat predicting no change between like cases. The others' mean misses were: HISS 0.36 eV (17%), r²SCAN 0.39 eV (18%). At the Si and Ge of a channel, its barriers counted from H₂ in the gas were on average 0.33 eV too low (21%), and its energies to free an H atom 0.48 eV too high (18%). Some of the measured barriers count from H₂ dissolved in the oxide, which could move that first error by 0.1 eV (6%) either way. Those are all in Si, SiGe, SiC or SiO₂, and no other material's, passivant's or step's energy was checked."], "members": [{"member": "0%: a dangling bond on N, backed by two Si and one Ga, with GaN", "HSE06": 0.0, "HISS": 0.0, "r²SCAN": 0.0, "r²SCAN+rVV10": 0.0, "RPBE": 0.0}, {"member": "25%: a dangling bond on N, backed by two Si and one Ga, with Al₀.₂₅Ga₀.₇₅N", "HSE06": 0.0, "HISS": 0.0, "r²SCAN": 0.0, "r²SCAN+rVV10": 0.0, "RPBE": 0.0}], "agreement": {"margin": 0.05, "all methods": {"on_each_member's_sign": {"agree": 0, "disagree": 0, "too_close_to_tell": 2}, "on_each_pair's_order": {"agree": 0, "disagree": 0, "too_close_to_tell": 1}}, "HISS against HSE06": {"on_each_member's_sign": {"agree": 0, "disagree": 0, "too_close_to_tell": 2}, "on_each_pair's_order": {"agree": 0, "disagree": 0, "too_close_to_tell": 1}, "mean_difference": 0.0, "mean_absolute_difference_as_percent_of_the_mean_size": null, "mean_absolute_difference_in_changes_between_members_as_percent_of_their_mean_size": null}, "r²SCAN against HSE06": {"on_each_member's_sign": {"agree": 0, "disagree": 0, "too_close_to_tell": 2}, "on_each_pair's_order": {"agree": 0, "disagree": 0, "too_close_to_tell": 1}, "mean_difference": 0.0, "mean_absolute_difference_as_percent_of_the_mean_size": null, "mean_absolute_difference_in_changes_between_members_as_percent_of_their_mean_size": null}, "r²SCAN+rVV10 against HSE06": {"on_each_member's_sign": {"agree": 0, "disagree": 0, "too_close_to_tell": 2}, "on_each_pair's_order": {"agree": 0, "disagree": 0, "too_close_to_tell": 1}, "mean_difference": 0.0, "mean_absolute_difference_as_percent_of_the_mean_size": null, "mean_absolute_difference_in_changes_between_members_as_percent_of_their_mean_size": null}, "RPBE against HSE06": {"on_each_member's_sign": {"agree": 0, "disagree": 0, "too_close_to_tell": 2}, "on_each_pair's_order": {"agree": 0, "disagree": 0, "too_close_to_tell": 1}, "mean_difference": 0.0, "mean_absolute_difference_as_percent_of_the_mean_size": null, "mean_absolute_difference_in_changes_between_members_as_percent_of_their_mean_size": null}}}, {"quantity": "the top's height over the separated reactants, with the site neutral, any molecule in the gas and any carrier at the band edge of the material that each member names, in eV", "methods_and_checks": ["Plane-wave PAW DFT, with waves that fade out about a cutoff of 510 eV and end at 561, the one k-point (¼, ¼, ¼) and 0.01 eV of Gaussian smearing. A learned potential proposed each route, and r²SCAN and HSE06 each relaxed its ends and its elastic band, unless a member's note says otherwise. The other hybrids are single points on HSE06's path, and the other functionals on r²SCAN's. Each member has its own lowest route, so the partner atoms can differ, as well as what the series changes. A route has a start and an end. Each is this route's own local minimum, with the reactants or the products side by side, and their lowest form can lie well under it. Against 10 measured activation energies of H₂'s reaction with dangling bonds and of the H's loss, with zero-point terms, HSE06 was 0.35 eV off on average (16% of their size). That missed our marks, but beat predicting no change between like cases. The others' mean misses were: HISS 0.36 eV (17%), r²SCAN 0.39 eV (18%). At the Si and Ge of a channel, its barriers counted from H₂ in the gas were on average 0.33 eV too low (21%), and its energies to free an H atom 0.48 eV too high (18%). Some of the measured barriers count from H₂ dissolved in the oxide, which could move that first error by 0.1 eV (6%) either way. Those are all in Si, SiGe, SiC or SiO₂, and no other material's, passivant's or step's energy was checked."], "members": [{"member": "0%: a dangling bond on N, backed by two Si and one Ga, with GaN", "HSE06": 2.34, "HISS": 2.42, "r²SCAN": 2.27, "r²SCAN+rVV10": 2.15, "RPBE": 2.64}, {"member": "25%: a dangling bond on N, backed by two Si and one Ga, with Al₀.₂₅Ga₀.₇₅N", "HSE06": 2.34, "HISS": 2.42, "r²SCAN": 2.26, "r²SCAN+rVV10": 2.15, "RPBE": 2.63}], "agreement": {"margin": 0.05, "all methods": {"on_each_member's_sign": {"agree": 2, "disagree": 0}, "on_each_pair's_order": {"agree": 0, "disagree": 0, "too_close_to_tell": 1}}, "HISS against HSE06": {"on_each_member's_sign": {"agree": 2, "disagree": 0}, "on_each_pair's_order": {"agree": 0, "disagree": 0, "too_close_to_tell": 1}, "mean_difference": 0.08, "mean_absolute_difference_as_percent_of_the_mean_size": 3.4, "mean_absolute_difference_in_changes_between_members_as_percent_of_their_mean_size": null}, "r²SCAN against HSE06": {"on_each_member's_sign": {"agree": 2, "disagree": 0}, "on_each_pair's_order": {"agree": 0, "disagree": 0, "too_close_to_tell": 1}, "mean_difference": -0.075, "mean_absolute_difference_as_percent_of_the_mean_size": 3.2, "mean_absolute_difference_in_changes_between_members_as_percent_of_their_mean_size": null}, "r²SCAN+rVV10 against HSE06": {"on_each_member's_sign": {"agree": 2, "disagree": 0}, "on_each_pair's_order": {"agree": 0, "disagree": 0, "too_close_to_tell": 1}, "mean_difference": -0.19, "mean_absolute_difference_as_percent_of_the_mean_size": 8.1, "mean_absolute_difference_in_changes_between_members_as_percent_of_their_mean_size": null}, "RPBE against HSE06": {"on_each_member's_sign": {"agree": 2, "disagree": 0}, "on_each_pair's_order": {"agree": 0, "disagree": 0, "too_close_to_tell": 1}, "mean_difference": 0.295, "mean_absolute_difference_as_percent_of_the_mean_size": 12.6, "mean_absolute_difference_in_changes_between_members_as_percent_of_their_mean_size": null}}}]}